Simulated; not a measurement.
{"formula": "Li4WO5", "space_group": "P-1", "property": "point defect", "of": {"defect": "Tb on Li's site", "site": ["Li", "2i", 0.0703, 0.1929, 0.6977]}, "method": {"name": "DD-RSH-CAM supercell at one k-point, with the atoms held where r²SCAN left them after a search in PBEsol, and corrected for its size, with the 4f electrons of Tb held in the core, as many as Tb³⁺ has", "program": "VASP 6.6.1, with our DFT code for the band gap and the permittivities, and pydefect 0.10.1 for the correction", "known_error": "This sort of defect wasn't checked systematically, but donors' levels deeper than 0.1 eV were 0.4 eV from measured ones on average, and anion vacancies' 0.2 eV; any level at which the 4f shell of Tb gains or loses an electron is missing, and so is any charge that needs one."}, "notes": ["The 4f electrons of Tb are held in the core, so any band edge, level or trapping that they would bring is left out.", "Only the nearest neighbours are listed, so longer bonds may be left out.", "The remaining notes are on the crystal's structure and ground state.", "In a wide-gap oxide of Ti, V, Nb, Ta, Mo or W, the gap in r²SCAN is typically 0 to 15% below the measured edge of absorption, by our tests."], "caution": "Some of these results are doubtful; see the notes after them.", "structure": {"cell": {"a": 5.059, "b": 5.094, "c": 7.703, "alpha": 108.5, "beta": 101.8, "gamma": 101.29}, "sites": [["Li", "1a", 0, 0, 0], ["Li", "1f", 0.5, 0, 0.5], ["Li", "2i", 0.0703, 0.1929, 0.6977], ["Li", "2i", 0.1945, 0.3846, 0.3893], ["Li", "2i", 0.2788, 0.5965, 0.0982], ["W", "2i", 0.3917, 0.7795, 0.7821], ["O", "2i", 0.0737, 0.6094, 0.8451], ["O", "2i", 0.1663, 0.8118, 0.5722], ["O", "2i", 0.2779, 0.0107, 0.249], ["O", "2i", 0.3684, 0.1752, 0.9583], ["O", "2i", 0.4494, 0.4313, 0.664]], "relaxed_in": "r²SCAN", "starting_structure": "a calculated one from the Open Quantum Materials Database"}, "values": {"host_band_gap_eV": 6.64, "stable_charges": null, "transition_levels": [{"charges": "+2/+1", "above_valence_band_eV": 4.74, "below_conduction_band_eV": 1.9}, {"charges": "+1/0", "above_valence_band_eV": 4.87, "below_conduction_band_eV": 1.77}, {"charges": "0/-2", "above_valence_band_eV": 5.06, "below_conduction_band_eV": 1.58}, {"charges": "-2/-4", "above_valence_band_eV": null, "below_conduction_band_eV": null}]}, "ground_state": {"method": "r²SCAN", "program": "our DFT code", "energy_above_hull_meV_per_atom": 0, "magnetic_order": "none"}, "notes_on_the_results": {"notes": ["Charges from +2 to −4 were calculated, in a supercell of 100 atoms whose images lie 10.1 Å apart. There, at one mean-value k-point, away from Γ, VASP relaxed 29 defect structures with PBEsol, and then, with r²SCAN, the best at each charge that the defect held. A relaxation stops, often at its first step in the second functional, once it is predicted to gain under 4 meV more in the first or 8 meV in the second, and that gain is counted. One that runs out of steps may have up to 50 meV left. The size correction (after Kumagai and Oba) uses a static permittivity of 15 to 23 by axis. Of three sites it is on the one that is lowest at a charge of +2, by 0.33 and 0.66 eV in PBEsol. Its other charges were started only there, and on another site its levels may differ. Of the five sites that Li has, only three were calculated.", "VASP then ran DD-RSH-CAM on eight of the defect's structures and on the perfect cell, with the atoms held. Those are the states that were stable in r²SCAN or might become so, and the hybrid hasn't tested any other charge. The valence-band top is the perfect cell's highest level, moved by r²SCAN's step from its k-point to the true top, and the gap of 6.6 eV is DD-RSH-CAM's by our DFT code. These values leave out spin–orbit coupling, which narrows the ground state's gap by 0.07 eV. DD-RSH-CAM's share of exact exchange falls from 100% at short range to 27% at long range, which is the inverse of the crystal's electronic permittivity, and is half way between at 0.3 Å. Where a band edge is made of d levels whose shell isn't full, DD-RSH-CAM's gap can be far too wide: by 1 to 3 eV in the monoxides from MnO to NiO (Liu et al., 2020, J. Phys.: Condens. Matter 32, 015502). In our tests it is 0.7 eV too wide in TiO₂, whose shell is empty, and in LiCoO₂, whose cobalt has no moment, it is 6.5 eV where HSE06 gives 4.2.", "The study in r²SCAN has these doubts. At a charge of −4, but for the move of the conduction-band bottom to HSE06's, electrons are bound hardly more deeply than in the perfect crystal, if at all, and may lie on the host. So that charge isn't counted. By this method an electron also traps itself in the perfect crystal, by 0.86 eV, so no more than the rest of its depth binds it to the defect. Whether a charge more negative than −2 is stable isn't known, since that turns on an energy that this method can't give. The hybrid ran only on its structures, so a level beside a charge of −4 isn't settled here either.", "As the Fermi level rises through the gap, the defect's charge seems to go from +2 to +1, then 0, then −2, then −4. (+2/+1) lies 4.74 eV above the valence-band top and 1.90 eV below the conduction-band bottom. (+1/0) lies 4.87 eV above the valence-band top and 1.77 eV below the conduction-band bottom. (0/−2) lies 5.06 eV above the valence-band top and 1.58 eV below the conduction-band bottom. It takes more than one electron at once (negative U), and there the charge −1 lies 0.20 eV higher. (−2/−4) isn't settled, and came out 5.12 eV above the valence-band top and 1.52 eV below the conduction-band bottom. It takes more than one electron at once (negative U), and there the charge −3 lies 0.36 eV higher.", "Counting from the valence-band top, the study from r²SCAN's energies, in HSE06's gap of 5.1 eV, has (+2/+1) at 3.53 eV; (+1/−2) unsettled at 4.26 eV; (−2/−4) at 4.27 eV. That puts (+2/+1) 1.53 eV and (−2/−4) 0.79 eV below HSE06's conduction-band bottom. That study's energy at a charge of +1 isn't plain r²SCAN's, whose self-interaction tends to spread a carrier. The trapped electron's energy is taken from its orbital, as calculated in the same structure without that carrier. Not all of that study's levels are settled.", "At a charge of +2, it has 6 O at 2.15 to 2.28 Å, where Li had 6 O at 2.05 to 2.29 Å. At a charge of +1, with one unpaired electron and 75% of the atoms' spin on one W, it has 6 O at 2.15 to 2.25 Å, where Li had 6 O at 2.05 to 2.29 Å. At a charge of 0, it has 6 O at 2.16 to 2.27 Å, where Li had 6 O at 2.05 to 2.29 Å. At a charge of −2, it has 6 O at 2.17 to 2.27 Å, where Li had 6 O at 2.05 to 2.29 Å. At a charge of −4, it has 6 O at 2.14 to 2.27 Å, where Li had 6 O at 2.05 to 2.29 Å.", "At a charge of −3, DD-RSH-CAM leaves a force of 1.2 eV/Å, net of any in the perfect cell, on an atom of a localised state that misses being stable by 0.36 eV, so that state might gain up to some tenths of an eV by relaxing. With self-interaction taken out, the study in r²SCAN traps an electron 1.53 eV from the conduction-band bottom, at a charge of +1. Methods can differ by half an eV or more on such a carrier, even on one structure.", "The charge +1 is stable by only 0.06 eV, which is within this method's error, so it may not be stable at all. In the study in r²SCAN, the last electron at a charge of −2 is bound hardly more deeply, if at all, than one that traps itself in the perfect crystal, which gains 0.86 eV with its self-interaction avoided. So it may belong or pass to the host, and that charge may not be stable.", "The remaining notes are on the crystal's structure and ground state.", "Learned potentials relaxed some other structures of this formula and put them higher, and DFT didn't calculate them, so one may still be lower."]}, "run_times": {"this_property": ["Our DFT code, r²SCAN DFPT permittivity and Born charges with their ground state (20 atoms, 72 k-points, further k-points of its own for the field's response): 15 s on 16 vCPUs (AMD EPYC).", "Our DFT code, RPA@r²SCAN dielectric matrix at one q-point with its ground state (20 atoms, 4 k-points, 738 empty bands, 150 eV screening cutoff): 26 s on 16 vCPUs (Intel Xeon).", "Our DFT code, DD-RSH-CAM single point (20 atoms, 40 k-points): 74 s on 16 vCPUs (Intel Xeon).", "Our DFT code, DD-RSH-CAM's screened stand-in single point with band energies (20 atoms, 40 k-points, bands at 7 k-points): 90 s on 16 vCPUs (AMD EPYC).", "Our DFT code, r²SCAN single point (20 atoms, 72 k-points): 14 s on 4 vCPUs (AMD EPYC).", "Our DFT code, HSE06 single point with band energies (20 atoms, 40 k-points, bands at 7 k-points): 95 s on 16 vCPUs (AMD EPYC).", "Our DFT code, r²SCAN single point with band energies (20 atoms, 120 k-points, bands at 4 k-points): 5 s on 16 vCPUs (AMD EPYC).", "Our DFT code, r²SCAN DFPT Γ-point phonons, permittivity and Born charges with their ground state (20 atoms, 72 k-points, further k-points of its own for the field's response): 46 s on 16 vCPUs (AMD EPYC).", "pydefect, finite-size charge corrections, 44 runs: 2 to 4 s each on 4 vCPUs, summing to 1.7 min.", "Its runs, timed or not, include those on the perfect crystal, and the semilocal search for the defect's structures."]}}